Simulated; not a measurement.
{"material": "amorphous SiO₂/largely crystalline HfO₂ with an oxide layer of 75% La and 25% Zr", "family": "dipole layers between amorphous silica and largely crystalline hafnia", "design": {"dopant": "La", "codopant": "Zr", "share": 25}, "added_cations_1e14_per_cm2": {"La": 5.44, "Zr": 1.81}, "method": "Learned potentials made this structure. NEP89 quenched the two films, and PET-MAD relaxed them, and then, with every mass set to 25 u, melted the middle of the stack at 5000 K, held it at 3200 K for 4.5 ps, cooled it to 1400 K in 9 ps and then to 100 K, and relaxed it. r²SCAN at 500 eV (PAW, Γ point, dipole correction) then relaxed it for up to 12 steps, towards 0.12 eV/Å. Atoms tagged 0 stayed where the potentials put them, and those tagged 2 moved as one body. The undoped stacks' and crystalline oxides' values were calculated beforehand in the DFT code, with the same PAW files. A threshold shift is the vacuum step of a blank, which is the same stack with a layer of HfO₂, less this stack's.", "check_against_measurements": "This method missed its check: for six elements, differences between mean shifts were 0.32 V off, where 0.25 was allowed and predicting no change gives 0.44. That supports a large change's direction, and not its size. The other quantities are unchecked. No measured shift was compared for Zr.", "limits": "There is no silicon channel, gate metal or fixed charge, and the layer was put at the interface by hand. The potentials have no explicit long-range electrostatics. PET-MAD's energies favour large dipoles more than r²SCAN's do, so it probably exaggerates differences between layers. The slab's free faces can set its gap. The melt's height is fixed by an assumed volume for each oxide, which the added thickness mostly repeats.", "note": "This is one small glass. Its step scatters from glass to glass by 0.6 to 1.2 V, depending on the layer, so only the mean of many is a prediction. A state's shares are as the DFT code divides it among the atoms, and another division would give other shares.", "zero_of_the_shifts": "The blank only adds HfO₂ to HfO₂, which should shift nothing, yet its vacuum step lies 0.26 ± 0.05 V from that of the stack with no layer, for an unknown cause. So the zero of these shifts is unsure by about that much, and those from the blank were mostly more negative than the measured ones.", "threshold_shift_of_all_cells_V": {"mean": -0.582, "standard_error": 0.071, "cells": 128, "mean_from_the_stack_with_no_layer": -0.317}, "r2SCAN": {"vacuum_step_hafnia_less_silica_eV": -1.144, "slab_gap_eV": 4.145, "highest_filled_state_shares": {"O": 0.95, "Si": 0.03, "Hf": 0.0, "Zr": 0.0, "La": 0.02}, "lowest_empty_state_shares": {"O": 0.39, "Si": 0.0, "Hf": 0.58, "Zr": 0.02, "La": 0.0}, "threshold_shift_V": 0.259, "largest_force_left_eV_per_angstrom": 0.116, "dopants": {"La": {"effective_coordination_number": 5.34, "oxygen_bond_angstrom": 2.437, "share_of_its_oxygens_on_Si": 0.48, "share_of_its_oxygens_on_Hf": 0.52}, "Zr": {"effective_coordination_number": 5.33, "oxygen_bond_angstrom": 2.085, "share_of_its_oxygens_on_Si": 0.2, "share_of_its_oxygens_on_Hf": 0.7}}, "Si_O_Si_bridges": 43, "oxygens_on_one_Si": 10, "O_O_bonds": 0}, "structure_from_the_learned_potentials": {"cell_angstrom": [10.5, 10.5, 29.0], "elements": "O Si O O O O Si O O O Si O O Si O O Si Si Si O O Si O O O Si Si O Si O O O Si O O Si Si O O Si O Si O Si O O O O Si Si O O Si O O Si O O Si O O O O O O O Si O O O Si O O O Hf O O O O O Hf O O Hf O O Hf O O O Hf O O O Hf O O O Hf O Hf O O O O O O O O O O O Hf O O Hf Hf Hf O O Hf O O Hf Hf Hf Hf Hf Hf Hf O O O Hf Hf Hf O O O O O O Hf O O Zr La O Zr La O O O La O O La O O O O O O La La", "tags": "010010001011001101110100101100110100100110001000000100100001011101101111112212221112112212212112212111222112122222112122222121222111111121111212111111111111111111111", "positions_angstrom": [[7.891, 5.193, 6.296], [9.452, 1.931, 10.456], [6.822, 0.282, 8.026], [1.609, 0.13, 7.976], [2.142, 1.239, 10.114], [0.536, 1.276, 5.855], [8.693, 3.921, 6.96], [8.406, 7.182, 7.997], [9.482, 7.298, 14.416], [0.491, 7.145, 7.889], [9.19, 4.609, 10.082], [7.91, 1.885, 9.837], [2.058, 3.404, 5.346], [9.74, 7.282, 8.936], [9.928, 6.031, 9.97], [6.976, 9.264, 10.067], [4.563, 2.6, 8.234], [2.121, 7.606, 11.548], [3.578, 5.014, 11.484], [8.053, 4.346, 11.176], [5.439, 8.671, 7.729], [0.321, 6.73, 13.719], [3.94, 5.146, 5.207], [1.858, 6.798, 5.616], [3.278, 5.119, 9.861], [4.308, 0.776, 5.906], [5.809, 6.8, 11.298], [2.053, 0.615, 13.702], [6.03, 9.64, 8.879], [7.02, 7.79, 5.823], [8.296, 9.078, 12.305], [2.569, 9.085, 11.994], [7.302, 1.797, 8.292], [9.464, 8.508, 9.94], [4.41, 7.724, 5.461], [0.564, 7.515, 6.293], [8.11, 8.429, 10.89], [9.622, 7.086, 5.665], [4.414, 2.258, 5.157], [3.196, 10.231, 12.963], [9.589, 1.475, 11.952], [1.221, 1.483, 8.778], [6.127, 2.892, 8.332], [3.434, 6.524, 5.943], [5.252, 5.214, 11.565], [3.928, 3.719, 7.28], [5.436, 10.142, 5.548], [4.317, 1.161, 7.497], [8.194, 6.815, 6.417], [3.628, 3.622, 5.691], [8.135, 2.38, 7.008], [0.671, 7.347, 12.249], [0.884, 2.815, 6.275], [3.536, 6.479, 7.553], [10.203, 1.217, 9.209], [1.424, 10.497, 6.354], [8.848, 4.271, 8.521], [2.868, 0.084, 5.618], [5.616, 8.594, 6.112], [10.278, 3.407, 10.455], [0.703, 9.109, 6.036], [5.633, 7.664, 12.624], [3.033, 3.712, 12.192], [4.655, 10.261, 9.626], [10.112, 3.799, 6.187], [4.296, 2.37, 9.828], [3.517, 6.605, 9.205], [1.507, 2.741, 7.791], [4.904, 7.148, 9.922], [0.298, 5.058, 13.726], [3.742, 0.897, 10.329], [2.312, 7.51, 9.915], [4.2, 9.576, 14.018], [6.351, 3.858, 13.993], [10.213, 0.657, 22.313], [8.465, 10.04, 22.027], [6.063, 8.734, 16.131], [6.713, 9.718, 23.838], [8.464, 7.317, 21.834], [8.461, 2.067, 21.827], [6.871, 9.828, 17.596], [3.256, 5.374, 16.222], [4.944, 6.271, 18.113], [4.962, 8.571, 23.416], [8.638, 8.375, 17.892], [1.452, 4.072, 17.749], [1.462, 8.573, 23.419], [1.462, 4.794, 22.029], [7.362, 0.781, 15.915], [4.962, 10.042, 22.024], [8.462, 3.318, 23.413], [8.448, 0.603, 18.156], [8.463, 4.792, 22.027], [3.307, 8.636, 19.568], [5.987, 2.271, 15.239], [3.214, 2.026, 23.783], [3.217, 7.277, 23.791], [1.741, 1.324, 17.733], [6.712, 5.906, 22.318], [0.722, 9.185, 18.962], [5.091, 1.776, 19.585], [10.109, 5.44, 16.412], [4.96, 4.793, 22.028], [6.709, 7.278, 23.786], [6.712, 2.026, 23.781], [3.164, 6.058, 20.129], [10.25, 1.009, 20.219], [4.959, 7.318, 21.831], [6.261, 1.297, 13.496], [4.96, 2.067, 21.827], [10.209, 2.025, 23.786], [1.462, 10.042, 22.026], [3.212, 0.657, 22.312], [1.459, 7.32, 21.837], [1.49, 6.619, 18.022], [8.439, 1.853, 19.702], [8.464, 8.57, 23.417], [9.158, 1.651, 16.469], [3.211, 9.719, 23.839], [1.459, 2.07, 21.829], [4.961, 3.318, 23.413], [10.214, 9.717, 23.842], [10.21, 7.275, 23.795], [8.219, 7.29, 19.506], [10.212, 5.908, 22.321], [1.504, 0.474, 19.401], [1.461, 3.32, 23.415], [6.714, 0.655, 22.311], [3.211, 5.908, 22.32], [2.287, 0.981, 15.813], [1.492, 2.879, 15.125], [3.316, 0.907, 20.184], [6.767, 0.764, 20.267], [10.184, 4.943, 18.289], [4.903, 7.491, 19.761], [6.365, 4.672, 18.389], [6.712, 4.466, 23.841], [6.602, 6.112, 20.186], [6.508, 8.58, 19.287], [4.124, 1.757, 15.629], [8.968, 3.018, 15.082], [10.212, 4.465, 23.843], [1.609, 7.591, 19.726], [3.21, 4.466, 23.843], [2.378, 9.45, 16.224], [3.15, 5.056, 18.221], [0.959, 2.671, 12.827], [4.464, 3.603, 18.737], [1.416, 4.805, 15.628], [6.696, 9.518, 13.804], [10.147, 6.303, 19.982], [6.63, 3.832, 16.635], [5.412, 0.615, 18.04], [8.161, 5.036, 14.902], [10.479, 0.355, 15.87], [8.185, 5.674, 18.262], [6.347, 2.98, 11.894], [3.961, 0.761, 11.917], [3.032, 6.401, 12.175], [9.383, 3.071, 18.249], [1.53, 6.978, 14.841], [6.846, 3.169, 19.575], [7.393, 6.932, 10.877], [0.119, 8.532, 16.457], [3.852, 7.882, 15.598]]}, "structure_after_r2SCAN": {"cell_angstrom": [10.5, 10.5, 29.0], "elements": "O Si O O O O Si O O O Si O O Si O O Si Si Si O O Si O O O Si Si O Si O O O Si O O Si Si O O Si O Si O Si O O O O Si Si O O Si O O Si O O Si O O O O O O O Si O O O Si O O O Hf O O O O O Hf O O Hf O O Hf O O O Hf O O O Hf O O O Hf O Hf O O O O O O O O O O O Hf O O Hf Hf Hf O O Hf O O Hf Hf Hf Hf Hf Hf Hf O O O Hf Hf Hf O O O O O O Hf O O Zr La O Zr La O O O La O O La O O O O O O La La", "tags": "010010001011001101110100101100110100100110001000000100100001011101101111112212221112112212212112212111222112122222112122222121222111111121111212111111111111111111111", "positions_angstrom": [[7.891, 5.193, 6.296], [9.454, 1.898, 10.423], [6.822, 0.282, 8.026], [1.609, 0.13, 7.976], [2.136, 1.232, 10.116], [0.536, 1.276, 5.855], [8.693, 3.921, 6.96], [8.406, 7.182, 7.997], [9.643, 7.291, 14.326], [0.491, 7.145, 7.889], [9.21, 4.605, 10.08], [7.904, 1.896, 9.832], [2.058, 3.404, 5.346], [9.74, 7.282, 8.936], [9.94, 6.033, 9.97], [6.97, 9.308, 10.099], [4.563, 2.6, 8.234], [2.202, 7.71, 11.462], [3.566, 5.061, 11.47], [8.09, 4.37, 11.197], [5.439, 8.671, 7.729], [0.485, 6.791, 13.588], [3.94, 5.146, 5.207], [1.858, 6.798, 5.616], [3.279, 5.154, 9.848], [4.308, 0.776, 5.906], [5.815, 6.824, 11.306], [2.166, 0.651, 13.611], [6.03, 9.64, 8.879], [7.02, 7.79, 5.823], [8.411, 9.02, 12.271], [2.729, 9.166, 11.896], [7.302, 1.797, 8.292], [9.461, 8.534, 9.891], [4.41, 7.724, 5.461], [0.564, 7.515, 6.293], [8.126, 8.43, 10.852], [9.622, 7.086, 5.665], [4.414, 2.258, 5.157], [3.333, 10.308, 12.88], [9.62, 1.367, 11.885], [1.221, 1.483, 8.778], [6.127, 2.892, 8.332], [3.434, 6.524, 5.943], [5.242, 5.248, 11.556], [3.928, 3.719, 7.28], [5.436, 10.142, 5.548], [4.317, 1.161, 7.497], [8.194, 6.815, 6.417], [3.628, 3.622, 5.691], [8.135, 2.38, 7.008], [0.744, 7.492, 12.14], [0.884, 2.815, 6.275], [3.536, 6.479, 7.553], [10.185, 1.23, 9.146], [1.424, 10.497, 6.354], [8.848, 4.271, 8.521], [2.868, 0.084, 5.618], [5.616, 8.594, 6.112], [10.272, 3.38, 10.449], [0.703, 9.109, 6.036], [5.684, 7.661, 12.659], [3.004, 3.782, 12.194], [4.656, 10.276, 9.606], [10.112, 3.799, 6.187], [4.265, 2.406, 9.81], [3.544, 6.63, 9.188], [1.507, 2.741, 7.791], [4.925, 7.177, 9.92], [0.476, 5.127, 13.549], [3.744, 0.92, 10.294], [2.358, 7.585, 9.837], [4.372, 9.704, 13.921], [6.51, 3.926, 13.893], [10.578, 0.756, 22.072], [8.83, 10.14, 21.785], [6.303, 8.816, 15.975], [7.078, 9.818, 23.597], [8.829, 7.416, 21.593], [8.826, 2.167, 21.585], [7.176, 9.911, 17.404], [3.58, 5.423, 15.971], [5.306, 6.332, 17.854], [5.327, 8.671, 23.174], [8.944, 8.46, 17.678], [1.809, 4.144, 17.561], [1.826, 8.672, 23.178], [1.826, 4.894, 21.787], [7.641, 0.846, 15.685], [5.327, 10.141, 21.782], [8.827, 3.418, 23.171], [8.758, 0.68, 17.91], [8.828, 4.892, 21.785], [3.636, 8.702, 19.323], [6.212, 2.344, 15.126], [3.578, 2.125, 23.541], [3.582, 7.377, 23.55], [2.024, 1.371, 17.584], [7.077, 6.005, 22.076], [1.018, 9.208, 18.782], [5.446, 1.878, 19.364], [10.404, 5.399, 16.207], [5.325, 4.893, 21.786], [7.074, 7.377, 23.545], [7.076, 2.126, 23.539], [3.525, 6.119, 19.881], [10.604, 1.062, 19.986], [5.323, 7.418, 21.59], [6.378, 1.385, 13.372], [5.325, 2.167, 21.585], [10.574, 2.124, 23.544], [1.827, 10.142, 21.784], [3.577, 0.756, 22.07], [1.824, 7.42, 21.595], [1.821, 6.683, 17.751], [8.799, 1.908, 19.454], [8.829, 8.67, 23.176], [9.434, 1.746, 16.222], [3.576, 9.818, 23.598], [1.824, 2.169, 21.588], [5.326, 3.418, 23.171], [10.579, 9.817, 23.601], [10.574, 7.375, 23.553], [8.565, 7.373, 19.278], [10.577, 6.008, 22.079], [1.865, 0.478, 19.222], [1.825, 3.42, 23.173], [7.079, 0.755, 22.07], [3.576, 6.008, 22.078], [2.551, 1.034, 15.676], [1.72, 2.923, 15.038], [3.684, 0.993, 19.955], [7.122, 0.841, 20.028], [10.528, 4.977, 18.082], [5.238, 7.556, 19.507], [6.75, 4.739, 18.174], [7.076, 4.566, 23.599], [6.943, 6.195, 19.95], [6.832, 8.661, 19.074], [4.355, 1.857, 15.514], [9.374, 2.983, 14.675], [10.576, 4.565, 23.601], [1.943, 7.619, 19.473], [3.575, 4.566, 23.601], [2.642, 9.492, 16.08], [3.518, 5.111, 17.974], [0.869, 2.646, 12.844], [4.846, 3.68, 18.482], [1.721, 4.858, 15.422], [6.852, 9.642, 13.718], [10.517, 6.364, 19.768], [7.103, 3.814, 16.466], [5.748, 0.743, 17.806], [8.471, 5.039, 14.594], [10.741, 0.43, 15.702], [8.55, 5.755, 18.063], [6.296, 3.017, 11.794], [4.072, 0.869, 11.862], [3.069, 6.487, 12.114], [9.722, 3.124, 18.002], [1.728, 7.036, 14.664], [7.213, 3.252, 19.369], [7.389, 6.949, 10.835], [0.418, 8.608, 16.285], [4.114, 7.893, 15.39]]}, "run_times": ["melt and quench of 2 cells with the learned potential PET-MAD, 64 runs (165 atoms): 2,070 to 5,464 s each on 4 vCPUs (AMD EPYC, Intel Xeon).", "r²SCAN relaxation, 128 runs (165 atoms): 116 to 907 s each on 16 vCPUs (AMD EPYC, Intel Xeon).", "HSE06 single point, 4 runs (165 atoms): 551 to 879 s each on 16 vCPUs (AMD EPYC, Intel Xeon)."]}